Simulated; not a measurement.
{"formula": "SnC2O4", "space_group": "C2/c", "property": "Seebeck coefficient against doping and temperature", "of": {"carriers": "holes"}, "method": {"name": "Boltzmann equation at a constant relaxation time, on HSE06's bands with spin–orbit coupling, as our own script fitted them to its levels and r²SCAN's", "program": "The DFT code and BoltzTraP2 26.3.1", "known_error": "In our only tests with gaps over 1 eV in r²SCAN, on three oxides and TiCoSb, whose gaps reach 2.2 eV, it fell short of all 14 measured coefficients, typically by a third."}, "notes": ["BoltzTraP2 interpolated the bands from 392 k-points that symmetry leaves distinct, and misses further points near the edges by about 1 meV.", "Each mass is that of one parabolic band with as many holes and the same conductivity or Seebeck coefficient.", "The values without an axis are for grains of all orientations side by side. In so low a symmetry the axes are the conductivity's principal ones, which are found anew at each doping and temperature.", "While one sign of carrier conducts, the coefficient depends on how the relaxation time changes with energy, and not on its length. The second set of values has scattering in proportion to the density of states, which in doped crystals missed measurements by more, nearly always falling short, and sometimes had the wrong sign.", "Doping only moves the Fermi level in the static crystal's bands, which is crude at 10²¹ per cm³. Phonon drag and polarons are left out, and whether the crystal can be so doped or so heated isn't calculated.", "The remaining notes are on the crystal's structure and ground state.", "The gap in r²SCAN+rVV10 is typically 20 to 30% too narrow, by our tests."], "caution": "Some of these results are doubtful; see the notes after them.", "values": {"net_doping_per_cm3": [1e+18, 1e+19, 1e+20, 1e+21], "seebeck_coefficient_microvolt_per_K": {"300 K": [756, 557, 359, 162], "600 K": [800, 601, 402, 201], "900 K": [817, 619, 420, 218]}, "seebeck_coefficient_with_scattering_by_density_of_states_microvolt_per_K": {"300 K": [751, 552, 357, 176], "600 K": [818, 619, 421, 222], "900 K": [838, 640, 441, 240]}, "seebeck_coefficient_by_axis_microvolt_per_K": {"best conducting": {"300 K": [753, 555, 357, 159], "600 K": [796, 598, 399, 197], "900 K": [812, 614, 415, 213]}, "second": {"300 K": [756, 557, 360, 167], "600 K": [813, 615, 416, 217], "900 K": [838, 640, 441, 241]}, "third": {"300 K": [778, 580, 381, 180], "600 K": [812, 613, 414, 211], "900 K": [824, 626, 427, 224]}}, "conductivity_over_relaxation_time_1e18_per_ohm_m_s": {"300 K": [0.013, 0.13, 1.3, 12], "600 K": [0.012, 0.12, 1.2, 11], "900 K": [0.011, 0.11, 1.1, 10]}, "conductivity_over_relaxation_time_by_axis_1e18_per_ohm_m_s": {"best conducting": {"300 K": [0.03, 0.3, 3.0, 29], "600 K": [0.027, 0.27, 2.7, 26], "900 K": [0.024, 0.24, 2.4, 23]}, "second": {"300 K": [0.0046, 0.046, 0.45, 4.3], "600 K": [0.0044, 0.044, 0.44, 4.3], "900 K": [0.0043, 0.043, 0.43, 4.3]}, "third": {"300 K": [0.0032, 0.032, 0.32, 3.4], "600 K": [0.0033, 0.033, 0.34, 3.4], "900 K": [0.0032, 0.032, 0.32, 3.2]}}, "fermi_level_below_the_valence_band_top_eV": {"300 K": [-0.17, -0.11, -0.05, 0.02], "600 K": [-0.38, -0.26, -0.14, -0.01], "900 K": [-0.6, -0.43, -0.25, -0.05]}, "conductivity_mass_in_electron_masses": {"300 K": [2.2, 2.2, 2.2, 2.3], "600 K": [2.4, 2.4, 2.4, 2.5], "900 K": [2.7, 2.7, 2.7, 2.7]}, "seebeck_mass_in_electron_masses": {"300 K": [7.6, 7.6, 7.5, 6.8], "600 K": [5.4, 5.4, 5.3, 4.8], "900 K": [4.1, 4.1, 4.1, 3.7]}, "highest_power_factor_over_relaxation_time_1e10_W_per_m_K2_s": {"300 K": 32, "600 K": 45, "900 K": 49}, "doping_at_that_power_factor_per_cm3": {"300 K": 9e+20, "600 K": 1e+21, "900 K": 1e+21}, "seebeck_coefficient_at_that_power_factor_microvolt_per_K": {"300 K": 175, "600 K": 201, "900 K": 218}, "gap_of_these_bands_eV": 3.8}, "structure": {"cell": {"a": 10.261, "b": 5.421, "c": 8.166, "beta": 124.76}, "sites": [["Sn", "4e", 0, 0.1245, 0.25], ["C", "8f", 0.1975, 0.2979, 0.0327], ["O", "8f", 0.066, 0.1904, 0.9596], ["O", "8f", 0.2482, 0.4735, 0.152]], "relaxed_in": "r²SCAN+rVV10", "starting_structure": "a calculated one from the Materials Project"}, "ground_state": {"method": "r²SCAN+rVV10", "program": "dft", "energy_above_hull_meV_per_atom": 170, "magnetic_order": "none"}, "notes_on_the_results": {"notes": ["The bands are r²SCAN's, corrected by a fit to HSE06's own levels at 55 k-points. Near the edges the fit misses a point that is left out of it by about 1 meV, on average.", "The bands have a gap of 3.80 eV, against a gap of 2.84 eV in r²SCAN with spin–orbit coupling.", "Within 0.3 eV of their top, the valence bands have maxima at a point near k = (0.69, 0.17, −0.23) (2 valleys). Here k is in the reciprocal axes of the conventional cell. Valleys with a barrier of under 15 meV between them count as one.", "The highest power factor is sought among the dopings of 10¹⁷ to 10²¹ per cm³ that give the coefficient the carriers' own sign, and leave the Fermi level within 0.5 eV of the gap. At 600 and 900 K it is still rising at one of those limits."]}, "run_times": {"this_property": ["r²SCAN single point (14 atoms, 60 k-points): 7 s on 4 vCPUs (AMD EPYC).", "r²SCAN single point (14 atoms, 240 k-points): 8 s on 16 vCPUs (AMD EPYC).", "r²SCAN single point with band energies (14 atoms, 60 k-points, bands at 107 k-points): 8 s on 16 vCPUs (AMD EPYC).", "r²SCAN single point with band energies, 2 runs (14 atoms, 60 k-points): 9 s (bands at 15 k-points) and 13 s (bands at 39 k-points) on 4 vCPUs (AMD EPYC).", "r²SCAN+SOC single point with band energies, 7 runs (14 atoms, 60 k-points): from 9 s (bands at 8 k-points) to 32 s (bands at 142 k-points) on 16 vCPUs (AMD EPYC), summing to 2.1 min.", "Gaussian-process model of a hybrid's correction to the bands, 3 runs: 2 s each on 4 vCPUs (AMD EPYC), summing to 6 s.", "HSE06+SOC single point with band energies, 2 runs (14 atoms, 18 k-points, light settings): 66 s (bands at 20 k-points) and 79 s (bands at 27 k-points) on 16 vCPUs (AMD EPYC).", "BoltzTraP2, band interpolation and Boltzmann transport (14 atoms, 4 bands, 392 irreducible k-points): 7 s on 4 vCPUs (AMD EPYC).", "BoltzTraP2, band interpolation and search for valleys (14 atoms, 4 bands, 392 irreducible k-points): 4 s on 4 vCPUs (AMD EPYC).", "Together these used 80 vCPU-minutes."]}}